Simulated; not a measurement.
{"formula": "Ba2Si5N8", "space_group": "Pmn2_1", "property": "point defect", "of": {"defect": "Tb on Ba's site", "site": ["Ba", "2a", 0, 0.1442, 0.3676]}, "method": {"name": "r²SCAN supercell at one k-point, searched from several starting structures in PBEsol, relaxed in VASP, given its energies by single points in our DFT code, corrected for its size, and set against HSE06's band edges, with the 4f electrons of Tb held in the core, as many as Tb³⁺ has", "program": "VASP 6.6.1 for the supercells' structures, with our DFT code for their energies, our DFT code for the band edges and the permittivity, and pydefect 0.10.1 for the correction", "known_error": "This sort of defect wasn't checked systematically, but donors' levels deeper than 0.1 eV were 0.4 eV from measured ones on average, and anion vacancies' 0.6 eV; any level at which the 4f shell of Tb gains or loses an electron is missing, and so is any charge that needs one; formation energies were 0.5 eV off for Schottky and Frenkel pairs, nearly all in halides, and a like calculation of neutral oxygen vacancies was 0.8 eV off. All those tests but the oxygen vacancies' had VASP's energies for the supercells, and not our DFT code's. The cells weren't relaxed again in our DFT code, which would usually change the energies only slightly."}, "notes": ["Charges from +1 to −1 were calculated, in a supercell of 120 atoms whose images lie 11.7 Å apart. There, at one mean-value k-point, away from Γ, VASP relaxed twelve defect structures with PBEsol, and then, with r²SCAN, the best at each charge that the defect held. A relaxation stops, often at its first step in the second functional, once it is predicted to gain under 4 meV more in the first or 8 meV in the second, and that gain is counted. One that runs out of steps may have up to 50 meV left. The size correction (after Kumagai and Oba) uses a static permittivity of 10.2 to 12.2 by axis. Of two sites it is on the one that is lowest at a charge of +1, by 0.19 eV in PBEsol. Its other charges were started only there, and on another site its levels may differ.", "The remaining notes are on the crystal's structure and ground state.", "The gap in r²SCAN is typically 20 to 30% too narrow, by our tests."], "caution": "Some of these results are doubtful; see the notes after them.", "values": {"host_band_gap_eV": 4.13, "stable_charges": [1, 0, -1], "further_charges_may_be_stable": true, "transition_levels": [{"charges": "+1/0", "above_valence_band_eV": 3.83, "below_conduction_band_eV": 0.3}, {"charges": "0/-1", "above_valence_band_eV": 3.85, "below_conduction_band_eV": 0.28}], "formation_energy_with_fermi_level_at_valence_band_top_eV": {"+1": -1.59, "0": 2.24, "-1": 6.09}, "formation_energy_with_fermi_level_in_mid_gap_eV": 0.48, "growth_for_these_energies": {"favours_the_defect": "most", "chemical_potentials_from_elements_at_0_K_eV": {"Tb": -1.83, "Ba": -1.0}, "in_equilibrium_with": ["solid BaSi₂ from the Materials Project", "solid BaSi₆N₈ from the Materials Project", "solid BaTbSi₄N₇ (structure by analogy)"]}, "unpaired_electrons_outside_4f_shells": {"+1": 0, "0": 1, "-1": 2}}, "structure": {"cell": {"a": 5.784, "b": 6.968, "c": 9.387}, "sites": [["Ba", "2a", 0, 0.1201, 0], ["Ba", "2a", 0, 0.1442, 0.3676], ["Si", "2a", 0, 0.5804, 0.9072], ["Si", "2a", 0, 0.6001, 0.4712], ["Si", "2a", 0, 0.9475, 0.6903], ["Si", "4b", 0.2493, 0.6639, 0.1887], ["N", "2a", 0, 0.4235, 0.6031], ["N", "2a", 0, 0.5818, 0.0973], ["N", "2a", 0, 0.8014, 0.8386], ["N", "2a", 0, 0.8242, 0.5327], ["N", "4b", 0.2383, 0.0947, 0.6982], ["N", "4b", 0.2469, 0.554, 0.3611]], "relaxed_in": "r²SCAN", "starting_structure": "a calculated one from the Materials Project"}, "ground_state": {"method": "r²SCAN", "program": "our DFT code", "energy_above_hull_meV_per_atom": 0, "magnetic_order": "none"}, "notes_on_the_results": {"notes": ["Aligned by the mean electrostatic potential, HSE06's valence-band top lies 0.63 eV below r²SCAN's, and its conduction-band bottom 0.23 eV above r²SCAN's, whose gap is 3.27 eV with the supercell's settings. Unless it is said below, a deep level stays put while those edges move, so its depth changes by that edge's shift.", "The formation energies and levels are from single points in our DFT code with r²SCAN, at the same k-point, on the structures that VASP relaxed: the perfect cell's and the defect's at charges of +1, 0 and −1. The elements' energies are our DFT code's too, as the chemical potentials are. The structures, the spins, the orbitals that decide which states count and the relaxation that follows a capture are VASP's. So are r²SCAN's own gap and band edges above. Our DFT code holds the 4f electrons of Tb in the core too, with an f projector that was set by agreement with VASP.", "At a charge of 0 and −1 the electron has a wide orbital made of the band's own states, so that electron's energy is counted from the conduction-band bottom, and moves with it from r²SCAN to HSE06.", "At a charge of +1, it has 5 N at 2.26 to 2.71 Å, where Ba had 8 N at 2.72 to 3.19 Å (of which 3 N are now 3.16 to 3.64 Å away), and lies 0.4 Å off the site. At a charge of 0, with one unpaired electron and 33% of the atoms' spin on one Tb, it has 5 N at 2.30 to 2.74 Å, where Ba had 8 N at 2.72 to 3.19 Å (of which 3 N are now 3.18 to 3.60 Å away), and lies 0.4 Å off the site. At a charge of −1, with two unpaired electrons and 47% of the atoms' spin on one Tb, it has 6 N at 2.46 to 3.04 Å, where Ba had 8 N at 2.72 to 3.19 Å (of which 2 N are now 3.42 Å away).", "The following capture's numbers are only for information, and aren't settled, since a carrier has a wide orbital, which so small a cell confines. At a charge of 0 the defect can capture a hole from the valence-band top, which frees 3.83 eV. The atoms then move, and give 0.26 eV to phonons, so the emission peaks at 3.57 eV. Of that relaxation, 0.18 eV is the correction for the cell's size, mostly for the ions' polarisation beyond it. The motion and its forces are only those within the cell. They relax too little within the cell for the phonons' energy to be told from noise, but by a classical estimate the band is 0.27 eV wide at half its height at 300 K. As it came, that energy is 63 meV, for a Huang–Rhys factor of 4.2, which is only for information. The two states' parabolas cross 12.1 eV up, which is the classical barrier to capture without light. Any error in HSE06's gap passes into these energies.", "The 4f electrons of Tb are held in the core, so any band edge, level or trapping that they would bring is left out. Not every starting structure settled in the search for a distortion that traps an electron at a charge of +1, so a lower state at a charge of 0 may have been missed. At a charge of −1 the extra electrons spread widely from each of the search's usual starting structures that settled in PBEsol, whose conduction band lies too low. So four distorted starting structures were relaxed again at a k-point where that band lies 0.20 eV higher. None gave a settled structure with those electrons localised in the gap. A DX centre isn't ruled out.", "These further numbers aren't settled. At a charge of 0 the search for a trapped electron found one that is bound by 0.81 eV, but without the electron that structure didn't settle. The distortion that traps the electron costs 0.58 eV, so that its light would peak at 2.73 eV.", "N₂ is taken as no richer than at 1000 K and 1 bar, and all else is at 0 K. With the Fermi level less than 1.59 eV above the valence-band top its energy is below zero, so it would form until it had pushed the Fermi level back.", "The charge 0 is stable by only 0.01 eV, which is within this method's error, so it may not be stable at all. Each charge's spin was chosen at a k-point that splits degenerate levels, and in PBEsol unless another came close there, so a higher one may be the true one. Only the nearest neighbours are listed, so longer bonds may be left out. HSE06 often makes so wide a gap too narrow, by a few tenths of an eV or, in the widest, by over 2 eV, so levels may lie further from one edge or both than is given, and one just inside the true gap may be missed. The edges' error also passes into the formation energies of charged states, and of those with a shallow or localised carrier."]}, "run_times": {"this_property": ["Our DFT code, r²SCAN single point (30 atoms, 24 k-points): 14 s on 4 vCPUs (AMD EPYC).", "Our DFT code, HSE06 single point with band energies (30 atoms, 18 k-points, bands at 2 k-points): 1.9 min on 16 vCPUs (AMD EPYC).", "Our DFT code, r²SCAN single point with band energies (30 atoms, 75 k-points, bands at 4 k-points): 9 s on 16 vCPUs (AMD EPYC).", "Our DFT code, r²SCAN DFPT Γ-point phonons, permittivity and Born charges with their ground state (30 atoms, 24 k-points, further k-points of its own for the field's response): 82 s on 16 vCPUs (AMD EPYC).", "pydefect, finite-size charge corrections, 19 runs: 2 to 7 s each on 4 vCPUs, summing to 70 s.", "Our DFT code, r²SCAN single point, 3 runs (120 atoms, 1 k-point): from 39 s (spin-polarised) to 45 s (spin-polarised, charged cell) on 16 vCPUs (Intel Xeon), summing to 2.1 min.", "Our DFT code, r²SCAN single point (120 atoms, 1 k-point): 27 s on 4 vCPUs (Intel Xeon).", "Its runs, timed or not, include those on the perfect crystal, and any on an element, but not those behind its hull of competing phases."]}}